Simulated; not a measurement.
{"material": "amorphous B₇₀Si₂₂Na₈ oxide", "nominal_atomic_percent": {"B": 27.67, "Na": 3.16, "O": 60.47, "Si": 8.7}, "how_its_cells_were_made": "The learned potential PET-MAD-S 1.6 cooled 6 melts of about 98 atoms (starting temperature 3500 to 4300 K) at 95 to 120 K/ps, with its pressure corrected to DFT's, to 45% of their starting temperature, and then to 300 K in a few ps. VASP, in r²SCAN+rVV10 without spin, then relaxed each glass's atoms and volume at 0 K. Springs kept the hot anions from pairing. So fast a quench leaves more disorder than a real glass has, and the composition may really crystallise or unmix.", "cells": 6, "density": {"method": "The volume that VASP's r²SCAN+rVV10 gave after the learned potential's quench.", "known_error": "It was 4% from the measured density (root mean square) in 45 oxide glasses and dense films.", "g_per_cm3": 2.1}, "thermal_conductivity": {"method": "Calculated by the harmonic theory of Allen and Feldman, in r²SCAN+rVV10 without spin, by our plane-wave PAW DFT code. That relaxed each cell's atoms again at its volume, to 0.003 eV/Å, and found its force constants by perturbation theory, at 500 eV and Γ. They were interpolated to 4×4×4 wavevectors, with the long-ranged forces of the Born charges. A mode's diffusivity sums its couplings to the others by the heat flux, and we gave that sum's delta function a Gaussian's standard deviation of 1.9 to 2 meV, which is four spacings of the lower half of the modes. The modes have Bose–Einstein statistics, and the structure is frozen at every temperature. Anharmonicity, the long free paths of sound waves, any electrons' heat and a film's interfaces are left out.", "known_error": "It usually reads low, and it failed its check on films. For about 55 bulk oxide glasses at room temperature, it gave a median 0.8 of the measured value, and 0.65 to 1.1 for eight in ten. About a quarter of those were measured as diffusivities, which we multiplied by our own heat capacities. For 19 oxide and nitride films the median was 0.8 too, but that range was 0.5 to 1.6, and it predicted the changes between one laboratory's films no better than assuming none. In–Zn and In–Ga–Zn oxides read 0.45 to 0.75, and no oxide of Hf or Zr could be checked. Other temperatures are nearly unchecked, and the cold values can be much lower still, as Si₃N₄'s was at 100 K.", "numerical_tests": "In tests on three to fourteen oxide cells each, other k-points, a higher cutoff or HSE06 moved the value at 300 K by under 2%. Twice the atoms moved Al₂O₃'s by 2%, and SiO₂'s by −1 ± 8%. VASP's force constants, with our own sum, agreed within 3% in two cells.", "cautions": ["Some of these results are doubtful; see the notes after them."], "at_300_k_w_per_m_k": 0.656, "its_standard_error_over_the_cells": 0.02, "by_cell_at_300_k_w_per_m_k": {"1": 0.737, "2": 0.646, "3": 0.677, "4": 0.633, "5": 0.571, "6": 0.674}, "thermal_diffusivity_at_300_k_mm2_per_s": 0.368, "by_temperature_w_per_m_k": {"100 K": 0.329, "150 K": 0.44, "200 K": 0.527, "250 K": 0.597, "300 K": 0.656, "400 K": 0.748, "500 K": 0.816, "600 K": 0.865}, "notes_on_the_results": {"cautions": ["In cells 2, 4 and 6, some interpolated modes away from Γ are imaginary, and are left out."]}}, "minimum_thermal_conductivity": {"method": "Cahill and Pohl's formula, for comparison, with the speeds of sound from Voigt's averages of VASP's r²SCAN+rVV10 elastic constants. For those a learned potential proposed how the ions follow a strain.", "known_error": "For about 75 oxides and nitrides, the value at 300 K was a median 1.0 times the measured one, and 0.7 to 1.6 for eight in ten. Such cells' Young's moduli average about a fifth under the measured ones, so the speeds are probably a tenth low.", "longitudinal_and_transverse_speeds_km_per_s": [4.36, 2.6], "at_300_k_w_per_m_k": 0.9, "at_high_temperature_w_per_m_k": 0.99}, "thermodynamics": {"method": "Our harmonic sums over the same r²SCAN+rVV10 modes of our DFT code, at constant volume.", "known_error": "They weren't checked against measurements. They leave out anharmonicity, expansion, the glass transition and the configurational entropy.", "heat_capacity_j_per_g_k": {"100 K": 0.333, "150 K": 0.484, "200 K": 0.62, "250 K": 0.74, "300 K": 0.846, "400 K": 1.02, "500 K": 1.15, "600 K": 1.24}, "vibrational_entropy_at_300_k_j_per_k_and_mole_of_atoms": 14.0, "zero_point_energy_mev_per_atom": 121.0}, "vibrations": {"method": "Our sums over the same harmonic r²SCAN+rVV10 modes and Allen–Feldman diffusivities of our DFT code, with the cells pooled. A participation ratio is 1 where all atoms share a mode's energy equally.", "known_error": "They weren't checked against measurements. In four cells of various glasses, VASP's wavenumbers agreed within about 5 cm⁻¹ (root mean square). So small a cell describes the lowest band poorly, and overstates a localised mode's participation ratio.", "columns": ["per cent of the modes", "their mean diffusivity in mm²/s", "per cent of the conductivity at 300 K", "their mean participation ratio at Γ", "per cent of the infrared intensity at Γ, by the Born charges of every cell"], "by_wavenumber_per_cm": {"0 to 100": [8.2, 0.598, 24.4, 0.37, 0.1], "100 to 200": [11.8, 0.416, 23.8, 0.32, 0.4], "200 to 300": [8.5, 0.374, 14.2, 0.35, 0.5], "300 to 400": [8.1, 0.359, 11.8, 0.38, 1.2], "400 to 500": [7.7, 0.321, 8.7, 0.4, 2.4], "500 to 600": [7.0, 0.241, 5.0, 0.38, 2.5], "600 to 700": [9.1, 0.196, 4.2, 0.25, 4.3], "700 to 800": [6.1, 0.255, 3.0, 0.31, 2.9], "800 to 900": [4.2, 0.266, 1.7, 0.31, 3.4], "900 to 1000": [4.2, 0.191, 0.9, 0.19, 7.3], "1000 to 1100": [4.5, 0.173, 0.7, 0.2, 9.4], "1100 to 1200": [3.9, 0.148, 0.4, 0.17, 8.8], "1200 to 1300": [3.3, 0.168, 0.2, 0.14, 19.8], "1300 to 1400": [6.3, 0.28, 0.6, 0.21, 21.6], "1400 to 1500": [5.2, 0.35, 0.4, 0.21, 12.6], "1500 to 1600": [1.9, 0.321, 0.1, 0.14, 2.7]}}, "dielectric_response": {"method": "Perturbation theory in r²SCAN+rVV10 by our DFT code, on a shifted 2×2×2 mesh, with the ions' part from the harmonic modes at Γ. One soft mode can dominate that part in a cell, so these are medians over every cell.", "known_error": "These weren't themselves checked against measurements. In 356 oxide cells both constants were a median 2% above those of a method in VASP, whose static constant erred by about 25% against measured oxides. That one was 1.6 to 1.8 times too high for five of nine films with much La or Zr, and only 0.4 to 0.6 of the four highest measured constants, those of Nb₂O₅, SrTa₂O₆, LaLuO₃ and a bismuth borate.", "electronic_dielectric_constant": 2.22, "static_dielectric_constant": 4.43, "mean_born_charges_e": {"B": 2.21, "Na": 1.11, "O": -1.54, "Si": 3.28}}, "run_times": ["r²SCAN+rVV10 relaxation, perturbation theory with a field and Allen–Feldman sums in our DFT code, 6 runs (96 to 100 atoms): 281 to 399 s each on 16 vCPUs (AMD EPYC)."]}